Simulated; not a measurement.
{"formula": "Y6IrCu2", "space_group": "Immm", "property": "Mössbauer parameters", "of": {"nucleus": "193Ir"}, "method": {"name": "r²SCAN", "program": "dft", "known_error": "These runs use's own PAW data, which differ from the ground state's."}, "notes": ["Spin–orbit coupling is left out, which can move the gradients at and beside Ir. In our tests it moved some heavy elements' by next to nothing, and Bi's in Bi₂Se₃ by over half."], "values": {"sites": {"Ir1": {"isomer_shift_mm_per_s": 1.87, "quadrupole_splitting_mm_per_s": 2.37, "Vzz_1e21_V_per_m2": 15.4, "asymmetry": 0.01, "Vzz_axis": "along b"}, "Ir2": {"isomer_shift_mm_per_s": 1.51, "quadrupole_splitting_mm_per_s": -5.14, "Vzz_1e21_V_per_m2": -30.5, "asymmetry": 0.77, "Vzz_axis": "along c"}}, "mean_isomer_shift_mm_per_s": 1.69}, "structure": {"cell": {"a": 9.483, "b": 9.657, "c": 9.626}, "sites": [["Y", "8l", 0, 0.1742, 0.2553], ["Y", "8m", 0.3295, 0, 0.2978], ["Y", "8n", 0.2613, 0.1821, 0], ["Ir", "2a", 0, 0, 0], ["Ir", "2b", 0, 0.5, 0.5], ["Cu", "4f", 0.3806, 0.5, 0], ["Cu", "4g", 0, 0.3505, 0]], "relaxed_in": "r²SCAN", "starting_structure": "a calculated one from the Alexandria database"}, "ground_state": {"method": "r²SCAN", "program": "dft", "energy_above_hull_meV_per_atom": 53, "magnetic_order": "none"}, "notes_on_the_results": {"notes": ["The parameters are for atoms at rest. Velocities are for the γ ray of 73 keV. The splitting has the sign of eQVzz, for the ground level's tabulated quadrupole moment Q of +751 mb (Stone, IAEA, INDC(NDS)-0833, 2021). A site's number counts its element's sites in the structure's order.", "By Löwdin's projections in the DFT code, Ir1's d orbitals hold 8.10 electrons, and dxy + dx²−y² − (dxz + dyz)/2 − dz² is −0.05, with z along the axis of Vzz; Ir2's d orbitals hold 8.11 electrons, and dxy + dx²−y² − (dxz + dyz)/2 − dz² is +0.01, with z along the axis of Vzz. These counts move charge from anions to cations, so they compare only between sites with like neighbours, and to about 0.03 electron. A positive imbalance makes Vzz more positive, but uneven p orbitals, which aren't counted, often outweigh it.", "The isomer shift is against Ir metal, from the density at the nucleus by a straight line that is fitted to the measured shifts of 7 sites. So few sites make the known error itself unsure, and five of them are complex ions, which we calculated in salts of our own choice."]}, "run_times": {"this_property": ["r²SCAN single point with electric field gradients (18 atoms, 500 k-points): 2.7 min on 4 vCPUs (Intel Xeon).", "r²SCAN single point with electric field gradients on a coarser k-mesh as a check (18 atoms, 6×6×6 k-mesh): 46 s on 4 vCPUs (Intel Xeon).", "r²SCAN single point (18 atoms, 6×6×6 k-mesh): 19 s on 16 vCPUs (AMD EPYC).", "Together these used 19 vCPU-minutes."]}}